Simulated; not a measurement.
{"material": "amorphous In₅₁Si₂₇Ge₂₂ oxide", "nominal_atomic_percent": {"Ge": 8.01, "In": 18.58, "O": 63.57, "Si": 9.84}, "how_its_cells_were_made": "The learned potential PET-MAD-S 1.6 cooled 6 melts of about 99 atoms (starting temperature 3700 to 4000 K) at 81 to 89 K/ps, with its pressure corrected to DFT's, to 45% of their starting temperature, and then to 300 K in a few ps. VASP, in r²SCAN+rVV10 without spin, then relaxed each glass's atoms and volume at 0 K. Springs kept the hot anions from pairing. So fast a quench leaves more disorder than a real glass has, and the composition may really crystallise or unmix.", "cell": "Number 2 of 6. One cell's values scatter about the glass's.", "atoms_in_the_cell": {"Ge": 8, "In": 18, "O": 61, "Si": 9}, "structure": {"method": "A learned potential's quench, last relaxed in r²SCAN+rVV10 by our DFT code.", "cubic_cell_side_angstrom": 10.773, "positions_angstrom": {"Ge": [[2.33, 7.07, 9.89], [1.81, 6.05, 3.69], [8.74, 4.1, 8.11], [5.11, 2.94, 10.72], [1.14, 2.27, 0.88], [10.3, 8.53, 0.33], [0.34, 2.06, 8.52], [9.7, 1.45, 5.35]], "In": [[9.38, 7.4, 2.86], [7.83, 7.51, 8.8], [10.17, 3.96, 3.03], [2.52, 9.87, 1.51], [5.46, 2.98, 7.11], [8.43, 9.05, 5.72], [7.14, 10.2, 0.65], [5.27, 7.73, 0.13], [6.63, 0.85, 4.1], [7.86, 0.71, 7.96], [7.15, 5.45, 1.35], [0.84, 9.27, 4.61], [10.42, 5.08, 10.59], [0.18, 9.41, 8.34], [2.29, 3.41, 5.56], [9.79, 0.01, 2.5], [2.66, 4.14, 8.77], [8.29, 2.38, 0.67]], "O": [[4.85, 5.0, 4.29], [4.85, 9.11, 7.16], [7.3, 7.09, 2.98], [9.45, 4.59, 6.59], [1.02, 8.31, 9.91], [3.55, 0.18, 5.88], [3.99, 3.59, 1.14], [0.49, 9.52, 1.49], [8.85, 9.19, 1.34], [9.85, 3.22, 9.22], [2.54, 9.99, 3.67], [10.22, 1.7, 1.27], [3.19, 7.86, 0.5], [9.58, 9.13, 3.95], [4.89, 7.64, 3.92], [7.14, 4.96, 5.42], [0.08, 0.59, 4.35], [2.59, 1.94, 4.29], [4.07, 0.54, 8.44], [8.42, 7.03, 6.36], [7.92, 0.84, 10.05], [9.86, 1.55, 7.13], [3.36, 5.52, 10.36], [6.7, 3.62, 0.11], [9.22, 2.78, 4.36], [3.14, 7.42, 8.32], [9.39, 8.74, 9.59], [9.38, 5.69, 4.14], [3.71, 4.09, 6.84], [4.97, 6.66, 6.41], [3.03, 10.34, 10.44], [10.25, 6.87, 0.99], [10.7, 9.08, 6.41], [1.35, 3.0, 7.41], [2.66, 5.7, 2.23], [0.81, 3.95, 1.39], [1.11, 4.54, 4.25], [2.14, 1.2, 1.71], [8.21, 0.51, 5.5], [7.3, 7.16, 0.1], [1.5, 2.66, 9.93], [2.83, 6.49, 5.03], [9.0, 4.37, 1.25], [8.7, 5.53, 9.13], [5.71, 7.16, 8.8], [5.79, 9.02, 1.85], [4.58, 3.25, 9.09], [0.77, 7.41, 3.52], [5.13, 5.99, 1.4], [6.91, 3.99, 2.87], [1.18, 5.71, 9.3], [5.14, 1.2, 0.13], [7.42, 2.97, 7.88], [7.86, 9.42, 7.66], [6.82, 9.39, 4.29], [7.75, 0.87, 2.22], [5.95, 2.72, 5.01], [5.95, 0.83, 6.86], [0.35, 0.46, 9.16], [4.75, 0.53, 3.45], [5.63, 9.69, 9.99]], "Si": [[3.38, 0.55, 4.27], [6.22, 8.3, 3.25], [4.63, 7.59, 7.69], [4.44, 0.05, 9.96], [8.62, 5.61, 5.59], [3.75, 5.21, 1.17], [6.26, 4.16, 4.3], [4.62, 10.68, 7.06], [4.45, 6.45, 4.91]]}}, "density": {"method": "The volume that VASP's r²SCAN+rVV10 gave after the learned potential's quench.", "known_error": "It was 4% from the measured density (root mean square) in 45 oxide glasses and dense films.", "g_per_cm3": 5.15}, "thermal_conductivity": {"method": "Calculated by the harmonic theory of Allen and Feldman, in r²SCAN+rVV10 without spin, by our plane-wave PAW DFT code. That relaxed the cell's atoms again at its volume, to 0.003 eV/Å, and found its force constants by perturbation theory, at 500 eV and Γ. They were interpolated to 4×4×4 wavevectors, with the long-ranged forces of the Born charges. A mode's diffusivity sums its couplings to the others by the heat flux, and we gave that sum's delta function a Gaussian's standard deviation of 1.2 meV, which is four spacings of the lower half of the modes. The modes have Bose–Einstein statistics, and the structure is frozen at every temperature. Anharmonicity, the long free paths of sound waves, any electrons' heat and a film's interfaces are left out.", "known_error": "It usually reads low, and it failed its check on films. For about 55 bulk oxide glasses at room temperature, it gave a median 0.8 of the measured value, and 0.65 to 1.1 for eight in ten. About a quarter of those were measured as diffusivities, which we multiplied by our own heat capacities. For 19 oxide and nitride films the median was 0.8 too, but that range was 0.5 to 1.6, and it predicted the changes between one laboratory's films no better than assuming none. In–Zn and In–Ga–Zn oxides read 0.45 to 0.75, and no oxide of Hf or Zr could be checked. Other temperatures are nearly unchecked, and the cold values can be much lower still, as Si₃N₄'s was at 100 K.", "at_300_k_w_per_m_k": 0.667, "along_x_y_and_z_at_300_k_w_per_m_k": [0.633, 0.664, 0.703], "by_temperature_w_per_m_k": {"100 K": 0.391, "150 K": 0.506, "200 K": 0.58, "250 K": 0.631, "300 K": 0.667, "400 K": 0.711, "500 K": 0.737, "600 K": 0.752}}, "dielectric_response": {"method": "Perturbation theory in r²SCAN+rVV10 by our DFT code, on a shifted 2×2×2 mesh, with the ions' part from the harmonic modes at Γ. One soft mode can dominate that part in a cell.", "known_error": "These weren't themselves checked against measurements. In 356 oxide cells both constants were a median 2% above those of a method in VASP, whose static constant erred by about 25% against measured oxides. That one was 1.6 to 1.8 times too high for five of nine films with much La or Zr, and only 0.4 to 0.6 of the four highest measured constants, those of Nb₂O₅, SrTa₂O₆, LaLuO₃ and a bismuth borate.", "electronic_dielectric_constant": 3.49, "static_dielectric_constant": 9.94, "mean_born_charges_e": {"Ge": 3.42, "In": 3.24, "O": -1.91, "Si": 3.39}}, "run_times": ["r²SCAN+rVV10 relaxation, perturbation theory with a field and Allen–Feldman sums in our DFT code (96 atoms): 565 s on 16 vCPUs (AMD EPYC)."]}